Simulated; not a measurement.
{"material": "amorphous Sc₀.₆Ca₀.₄O₁.₃ on 4H-SiC", "family": "amorphous insulators on GaN and silicon carbide", "design": {"channel": "4H-SiC", "host": "Sc", "guest": "Ca", "share": 0.4, "nitrogen": 0}, "what": "one cell of amorphous Sc₀.₆Ca₀.₄O₁.₃", "formula": "Ca19Sc28O61", "method": "Quenched from the melt with the learned potential PET-MAD, which also gave the vibrations, and relaxed with its cell in r²SCAN (our DFT code). The gap with vibrations is from one snapshot, so its difference from the gap at rest is noisy. A gap is at Γ. It passes over one filled level for every 20 anions, and up to as many empty ones that are spread over fewer than ten atoms. Our DFT code is version 0.2.0, and VASP is version 6.6.1, in our patched build r10. PET-MAD gives forces in two ways, as the gradient of its energy and by a quicker direct prediction, which needn't agree with it. This cell was quenched with the gradient, and the glasses in the method's own check against measurements with the direct forces. The optical permittivity is from r²SCAN in VASP.", "check_against_measurements": {"summary": "Barriers for holes were compared with 18 photoemission values from three groups, mostly of simple oxides on GaN. A change of insulator within one group's values was 0.63 eV off, against 1.03 eV for predicting no change, but among the metal oxides alone it was hardly better than predicting no change. Barriers for electrons failed the same check (1.6 eV off, no better than no change), and oxynitrides, the interface's own dipole and the other properties are unchecked.", "properties": {"barrier for holes": {"bar": "missed, with an error in a change of 0.63 eV, where 0.5 was allowed and predicting no change gives 1.03", "least_change_taken_as_resolved": "0.65 eV"}}, "failed": {"barrier for electrons": "an error in a change of 1.63 eV, against a bar of 0.50 and 1.60 for predicting no change"}}, "known_limit": "Against 12 measured cases on GaN and SiC, ten of this method's conduction edges were within about 0.8 eV, as often high as low. MgO's was about 3 eV too low, and that of an oxide of Al and Ti 1.5 eV too high. So a change in the barrier for electrons between insulators was no better than predicting none.", "caveats": ["By our own rule, a cell is partly crystallised if its cations' strongest Bragg peak is over half a perfect crystal's. Glassy ones have 0.15 to 0.4 of it, and some lie between.", "The hybrid's gaps of these glasses can miss those of real films by about 2 eV either way. Silica's is 9.9 eV against a measured 8.9 (Afanas'ev and Stesmans, 2000), and MgO's barriers on GaN are 2.3 eV for holes and 0.1 for electrons, against a measured 1.2 and 2.8 (Supardan and colleagues, 2019)."], "quench_ps": 13.8, "partly_crystallised": false, "density_g_cm3": 3.242, "optical_permittivity_zz": 3.639, "gap_ev": {"r2scan": 4.125, "hse06": 5.167, "dielectric_dependent_pbe0": 6.134, "dielectric_dependent_pbe0_with_vibrations": 5.809}, "cations": {"Ca": {"anions_around": 5.579, "median_bond_angstrom": 2.358}, "Sc": {"anions_around": 5.214, "median_bond_angstrom": 2.073}}, "largest_force_left_ev_angstrom": 0.024, "structure_from_learned_potential": {"lattice_angstrom": [[11.546, 0.0, 0.0], [0.0, 11.546, 0.0], [0.0, 0.0, 11.546]], "sites_fractional": [["Ca", 0.0166, 0.3183, 0.148], ["O", 0.4255, 0.2666, 0.9944], ["O", 0.9501, 0.9263, 0.516], ["Ca", 0.8459, 0.2791, 0.491], ["Sc", 0.2986, 0.842, 0.4995], ["O", 0.213, 0.1508, 0.115], ["O", 0.867, 0.4411, 0.1028], ["Sc", 0.497, 0.48, 0.2876], ["O", 0.3092, 0.7016, 0.3941], ["O", 0.1989, 0.232, 0.4472], ["O", 0.7418, 0.7765, 0.4926], ["O", 0.8332, 0.1076, 0.3835], ["O", 0.4188, 0.3347, 0.2235], ["O", 0.7172, 0.6272, 0.9858], ["Sc", 0.7858, 0.9422, 0.4397], ["Ca", 0.5315, 0.6151, 0.0509], ["Sc", 0.2842, 0.3026, 0.1054], ["O", 0.2072, 0.9775, 0.5815], ["Ca", 0.1917, 0.144, 0.903], ["Sc", 0.4038, 0.6004, 0.5027], ["O", 0.4063, 0.435, 0.4411], ["Ca", 0.425, 0.9732, 0.7286], ["Sc", 0.8768, 0.497, 0.7166], ["Sc", 0.6737, 0.1502, 0.3129], ["Sc", 0.6374, 0.921, 0.1611], ["Sc", 0.927, 0.2039, 0.7567], ["O", 0.8489, 0.8317, 0.2929], ["Sc", 0.7093, 0.0411, 0.7117], ["O", 0.7637, 0.9556, 0.0464], ["O", 0.2771, 0.7098, 0.909], ["O", 0.0418, 0.6495, 0.275], ["O", 0.9394, 0.371, 0.3276], ["Ca", 0.03, 0.0924, 0.4122], ["Ca", 0.5268, 0.2846, 0.5234], ["O", 0.4321, 0.1097, 0.5812], ["Sc", 0.4207, 0.7537, 0.2698], ["O", 0.6868, 0.3252, 0.3647], ["O", 0.0728, 0.5737, 0.007], ["O", 0.8148, 0.5774, 0.3276], ["Sc", 0.1357, 0.6061, 0.6199], ["Ca", 0.1096, 0.3409, 0.6194], ["O", 0.0182, 0.6811, 0.5088], ["Ca", 0.9388, 0.9564, 0.1611], ["Ca", 0.9084, 0.9422, 0.8893], ["Sc", 0.7867, 0.4262, 0.2612], ["Sc", 0.5097, 0.0009, 0.455], ["O", 0.5446, 0.3549, 0.7132], ["Ca", 0.9191, 0.6537, 0.1122], ["O", 0.0004, 0.1684, 0.5971], ["O", 0.0137, 0.5993, 0.7537], ["Sc", 0.3737, 0.6525, 0.7788], ["Sc", 0.3674, 0.8421, 0.9704], ["Ca", 0.0869, 0.737, 0.8922], ["O", 0.8052, 0.1239, 0.8588], ["Sc", 0.6053, 0.5179, 0.7504], ["O", 0.992, 0.3606, 0.7911], ["O", 0.0332, 0.078, 0.8111], ["O", 0.6438, 0.9682, 0.3284], ["O", 0.1858, 0.406, 0.2173], ["O", 0.5972, 0.7563, 0.2053], ["O", 0.524, 0.9024, 0.0331], ["O", 0.4026, 0.586, 0.1937], ["O", 0.749, 0.4208, 0.8194], ["O", 0.3263, 0.9948, 0.9028], ["O", 0.9808, 0.8248, 0.0272], ["O", 0.622, 0.4535, 0.1502], ["O", 0.3801, 0.9207, 0.3543], ["O", 0.6734, 0.2858, 0.9833], ["O", 0.6599, 0.9903, 0.5586], ["O", 0.0856, 0.9366, 0.3023], ["Sc", 0.741, 0.4573, 0.9943], ["O", 0.1982, 0.3468, 0.9576], ["Sc", 0.6616, 0.2637, 0.8028], ["Sc", 0.2702, 0.1415, 0.5782], ["Sc", 0.0497, 0.9839, 0.6567], ["O", 0.2775, 0.7017, 0.6233], ["O", 0.5733, 0.0967, 0.8006], ["Sc", 0.7031, 0.7059, 0.3452], ["Sc", 0.5474, 0.2933, 0.1107], ["O", 0.4505, 0.8634, 0.5669], ["O", 0.2302, 0.5003, 0.7459], ["O", 0.0156, 0.8507, 0.7497], ["O", 0.7453, 0.6158, 0.6962], ["O", 0.9105, 0.1534, 0.1144], ["O", 0.48, 0.5361, 0.8733], ["O", 0.7562, 0.8823, 0.763], ["Ca", 0.6125, 0.7722, 0.6335], ["Ca", 0.3656, 0.364, 0.8206], ["O", 0.2493, 0.2287, 0.7208], ["O", 0.5257, 0.1564, 0.3843], ["Sc", 0.9899, 0.5287, 0.4048], ["O", 0.6203, 0.1293, 0.1419], ["Ca", 0.8837, 0.7578, 0.6406], ["O", 0.1572, 0.4835, 0.4833], ["Ca", 0.2015, 0.6122, 0.1581], ["Ca", 0.4871, 0.0829, 0.9717], ["Sc", 0.7698, 0.1364, 0.03], ["Ca", 0.2529, 0.9824, 0.2152], ["O", 0.4965, 0.6066, 0.6468], ["O", 0.7619, 0.2142, 0.6629], ["O", 0.5403, 0.6272, 0.3903], ["O", 0.3154, 0.8092, 0.1386], ["Ca", 0.664, 0.8088, 0.9144], ["Sc", 0.1078, 0.4698, 0.8754], ["O", 0.4824, 0.7934, 0.822], ["Sc", 0.2499, 0.3786, 0.3739], ["Sc", 0.0049, 0.7947, 0.3698], ["O", 0.9296, 0.4451, 0.5627]]}, "structure_after_r2scan": {"lattice_angstrom": [[11.52, -0.019, -0.322], [-0.019, 11.524, -0.059], [-0.322, -0.059, 11.57]], "sites_fractional": [["Ca", 0.0154, 0.3181, 0.1523], ["O", 0.4198, 0.2539, 0.9894], ["O", 0.9484, 0.9283, 0.5145], ["Ca", 0.8414, 0.2811, 0.4922], ["Sc", 0.2931, 0.8396, 0.4929], ["O", 0.21, 0.1491, 0.1136], ["O", 0.8673, 0.4418, 0.1045], ["Sc", 0.4983, 0.4754, 0.2869], ["O", 0.3045, 0.6978, 0.3833], ["O", 0.1906, 0.2305, 0.4507], ["O", 0.7452, 0.7783, 0.4935], ["O", 0.8237, 0.1102, 0.3838], ["O", 0.4298, 0.3319, 0.2143], ["O", 0.7238, 0.6348, 0.9943], ["Sc", 0.7789, 0.9454, 0.4393], ["Ca", 0.5343, 0.6218, 0.0558], ["Sc", 0.2855, 0.2997, 0.1071], ["O", 0.211, 0.9744, 0.5884], ["Ca", 0.2039, 0.1457, 0.9024], ["Sc", 0.3999, 0.5986, 0.4982], ["O", 0.4033, 0.432, 0.4362], ["Ca", 0.4198, 0.9694, 0.7255], ["Sc", 0.8787, 0.4981, 0.7186], ["Sc", 0.6612, 0.152, 0.311], ["Sc", 0.657, 0.9026, 0.1689], ["Sc", 0.9291, 0.2062, 0.7566], ["O", 0.8314, 0.8384, 0.2843], ["Sc", 0.7083, 0.0417, 0.712], ["O", 0.766, 0.9586, 0.0431], ["O", 0.2811, 0.7088, 0.8985], ["O", 0.0324, 0.6512, 0.278], ["O", 0.9404, 0.3679, 0.3307], ["Ca", 0.0215, 0.095, 0.4126], ["Ca", 0.524, 0.2832, 0.5253], ["O", 0.4321, 0.1094, 0.5798], ["Sc", 0.4195, 0.7543, 0.2686], ["O", 0.6812, 0.3291, 0.3583], ["O", 0.0773, 0.5772, 0.0104], ["O", 0.813, 0.5712, 0.3367], ["Sc", 0.1356, 0.6066, 0.6236], ["Ca", 0.1106, 0.3415, 0.6236], ["O", 0.0161, 0.6844, 0.5104], ["Ca", 0.9388, 0.9566, 0.1607], ["Ca", 0.9151, 0.9491, 0.8888], ["Sc", 0.786, 0.4233, 0.2591], ["Sc", 0.5034, 0.0012, 0.4532], ["O", 0.5424, 0.3552, 0.7132], ["Ca", 0.9199, 0.6537, 0.1032], ["O", 0.9972, 0.1695, 0.5981], ["O", 0.0156, 0.6042, 0.756], ["Sc", 0.3788, 0.6532, 0.7744], ["Sc", 0.3723, 0.8403, 0.9686], ["Ca", 0.0911, 0.741, 0.8982], ["O", 0.8101, 0.1289, 0.8592], ["Sc", 0.6071, 0.5185, 0.7494], ["O", 0.9954, 0.3639, 0.7912], ["O", 0.0377, 0.0824, 0.812], ["O", 0.6315, 0.9692, 0.3247], ["O", 0.1888, 0.4032, 0.2192], ["O", 0.595, 0.7476, 0.2126], ["O", 0.5341, 0.8892, 0.0376], ["O", 0.4039, 0.5848, 0.1915], ["O", 0.7531, 0.4231, 0.8213], ["O", 0.3315, 0.9921, 0.9013], ["O", 0.9843, 0.8285, 0.0281], ["O", 0.6241, 0.4585, 0.1463], ["O", 0.3705, 0.9189, 0.3535], ["O", 0.6732, 0.2883, 0.9784], ["O", 0.6586, 0.989, 0.5559], ["O", 0.0811, 0.9329, 0.3093], ["Sc", 0.7376, 0.4619, 0.9949], ["O", 0.2054, 0.3508, 0.9563], ["Sc", 0.6651, 0.2648, 0.8009], ["Sc", 0.2698, 0.1396, 0.5789], ["Sc", 0.0527, 0.9863, 0.6582], ["O", 0.2795, 0.6991, 0.6155], ["O", 0.5763, 0.0923, 0.8014], ["Sc", 0.6985, 0.6959, 0.3525], ["Sc", 0.549, 0.2967, 0.1], ["O", 0.4483, 0.8612, 0.5627], ["O", 0.2303, 0.4981, 0.7441], ["O", 0.0206, 0.8556, 0.7532], ["O", 0.7463, 0.6166, 0.6961], ["O", 0.9139, 0.152, 0.1201], ["O", 0.4904, 0.5378, 0.8735], ["O", 0.7597, 0.8837, 0.7622], ["Ca", 0.6142, 0.7713, 0.6283], ["Ca", 0.369, 0.3639, 0.8225], ["O", 0.2527, 0.2267, 0.7212], ["O", 0.5179, 0.1572, 0.3847], ["Sc", 0.9846, 0.5301, 0.4087], ["O", 0.6245, 0.1379, 0.1376], ["Ca", 0.8865, 0.7581, 0.6437], ["O", 0.1553, 0.4847, 0.4866], ["Ca", 0.1993, 0.6089, 0.1751], ["Ca", 0.4982, 0.0742, 0.9732], ["Sc", 0.7713, 0.1372, 0.0302], ["Ca", 0.243, 0.9777, 0.2109], ["O", 0.4961, 0.6063, 0.6451], ["O", 0.7582, 0.2161, 0.6603], ["O", 0.5391, 0.6258, 0.3967], ["O", 0.3155, 0.8102, 0.1333], ["Ca", 0.6693, 0.8113, 0.9119], ["Sc", 0.1146, 0.4752, 0.8773], ["O", 0.484, 0.795, 0.8186], ["Sc", 0.2402, 0.3778, 0.3816], ["Sc", 0.9929, 0.7958, 0.3718], ["O", 0.9302, 0.4485, 0.565]]}, "run_times": ["r²SCAN and HSE06 on the channel's crystal in our DFT code (8 atoms): 8 s on 16 vCPUs (Intel Xeon).", "melt and quench of the insulator on the channel with PET-MAD, 10 runs (279 atoms): 805 to 2,289 s each on 16 vCPUs (AMD EPYC, Intel Xeon).", "r²SCAN relaxation of the stack in our DFT code, 10 runs (375 atoms): 198 to 532 s each on 16 vCPUs (AMD EPYC, Intel Xeon).", "melt, quench and vibrations of the glass with PET-MAD, on its energy's gradient, 6 runs (108 atoms): 2,335 to 2,747 s each on 4 vCPUs (Intel Xeon).", "r²SCAN relaxation of the glass in our DFT code, 6 runs (108 atoms): 137 to 503 s each on 16 vCPUs (AMD EPYC, Intel Xeon).", "levels of the glass in our DFT code, once with HSE06 and twice with dielectric-dependent PBE0, 6 runs (108 atoms): 348 to 653 s each on 16 vCPUs (AMD EPYC, Intel Xeon)."]}